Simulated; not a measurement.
{"formula": "CoC4N2H4Cl2", "space_group": "Cmmm", "property": "surface energy and band edges", "of": {"face": "(0 2 1)", "termination": "0.5 Cl (out of C2Cl), with 2 H at 1.33 Å, C2Cl0.5 (out of C2Cl) at 1.78 Å and CoN2 at 2.37 Å beneath it as cut"}, "method": {"name": "r²SCAN+rVV10 on a slab, with HSE06 for the band edges that are marked so", "program": "dft", "known_error": "Magnets with a gap are untested, and on ten faces of other crystals ionisation energies were on average 0.8 eV too low in r²SCAN and 0.4 eV off in HSE06, and up to 1.7 and 1.1 too low."}, "notes": ["The slab was started in the crystal's magnetic order, and no other was tried at the face.", "Layers, chains or molecules can stay where the learned potential left them, with forces under the limit, so the outer atoms' moves are unsure.", "The moments are sizes, for each element's outermost atoms, however deep those lie. Each is within a sphere whose radius is about 0.4 of its atom's shortest bond, so a change in that bond at the face changes the value by that alone.", "The cut isn't flat, but goes round some atoms.", "The cut breaks 4.1 Co–Cl (2.44 Å) bonds per nm², for the two new faces together.", "The slab's atoms weren't shaken in DFT, so any distortion that orders the orbitals at the face may have been missed. In our tests with a U on six faces whose ions have a choice of orbitals, shaking lowered two surface energies, by 12 and 23%.", "The slab is bare and stoichiometric. A learned potential (PET-OMat) chose its cut and starting positions, from which r²SCAN+rVV10 relaxed it, with its middle held. A reconstruction may have been missed.", "The remaining notes are on the crystal's structure and ground state.", "Without a U, the gap in r²SCAN+rVV10 of a compound with moments on an open d shell can be several times too narrow.", "r²SCAN+rVV10 can choose the wrong magnetic order, or give one to a crystal that really has none."], "caution": "Some of these results are doubtful; see the notes after them.", "structure": {"cell": {"a": 6.994, "b": 12.016, "c": 3.491}, "sites": [["Co", "2a", 0, 0, 0], ["C", "8p", 0.0989, 0.4051, 0], ["N", "4g", 0.3011, 0, 0], ["H", "8p", 0.178, 0.328, 0], ["Cl", "4j", 0, 0.1422, 0.5]], "relaxed_in": "r²SCAN+rVV10", "starting_structure": "a measured one from the Crystallography Open Database", "slab": {"atoms": 156, "thickness_A": 18.1, "surface_cell": {"a": 7.76, "b": 12.63, "gamma": 97.0}}}, "values": {"surface_energy_J_per_m2": 0.31, "ionisation_energy_eV": 6.01, "electron_affinity_eV": 4.48, "ionisation_energy_hse06_eV": 7.04, "electron_affinity_hse06_eV": 4.11, "gap_at_face_eV": 1.53, "tensile_surface_stress_averaged_over_directions_N_per_m": 0.2, "outer_atoms_move_out_from_slab_middle_A": {"Cl": -1.58}, "moment_within_spheres_of_topmost_atoms_μB": {"Co": 2.51}, "their_moment_within_spheres_in_the_crystal_μB": {"Co": 2.55}}, "ground_state": {"method": "r²SCAN+rVV10", "program": "dft", "energy_above_hull_meV_per_atom": 182, "magnetic_order": "antiferromagnetic"}, "notes_on_the_results": {"notes": ["Relaxing moves Cl atoms by up to 3.2 Å, so the values are of a face that has rearranged, and may no longer end as it was cut.", "Another cut of this face gives 0.31 J/m².", "The remaining notes are on the crystal's structure and ground state.", "In its magnetic order, a distortion strains the crystal by up to 0.4% and shifts atoms by up to 0.02 Å, which is averaged out in the structure that is given."]}, "run_times": {"this_property": ["The learned potential PET-OMat, first guess at the structure, which DFT may not use (26 atoms): 9 s on 4 vCPUs (AMD EPYC).", "The learned potential PET-OMat, screening and relaxations of candidate slabs, 4 runs: from 9 s (at most 96 atoms) to 12 min (at most 200 atoms, 8 faces) on 16 vCPUs (AMD EPYC), summing to 20 min.", "r²SCAN+rVV10 relaxation in a fixed cell, 6 runs (spin-polarised, cell with vacuum): from 27 s (52 atoms, 10 k-points, 5 steps) to 3.5 min (104 atoms, 6 k-points, 12 steps) on 16 vCPUs (AMD EPYC), summing to 13 min.", "r²SCAN+rVV10 single point, 11 runs (spin-polarised): from 9 s (26 atoms, 48 k-points) to 2.2 min (156 atoms, 6 k-points, cell with vacuum) on 16 vCPUs (AMD EPYC), summing to 9.0 min.", "r²SCAN+rVV10 single point with band energies, 4 runs (spin-polarised): from 8 s (26 atoms, 30 k-points, bands at 1 k-point) to 2.6 min (156 atoms, 6 k-points, bands at 17 k-points, cell with vacuum) on 16 vCPUs (AMD EPYC), summing to 6.3 min.", "HSE06 single point with band energies (26 atoms, 30 k-points, bands at 3 k-points, spin-polarised): 42 s on 16 vCPUs (AMD EPYC).", "HSE06 single point, 3 runs (spin-polarised, cell with vacuum): from 1.8 min (52 atoms, 4 k-points) to 2.9 min (104 atoms, 2 k-points) on 16 vCPUs (AMD EPYC), summing to 7.4 min.", "Together these used 15 vCPU-hours.", "These runs were for 3 cuts of its faces together."]}}